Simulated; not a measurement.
{"formula": "BaMn(SeO4)2", "space_group": "R-3", "property": "electronic permittivity and Born charges", "method": {"name": "HSE06 perturbation theory, with the ions held, on the structure from r²SCAN+U (U = 1.7 eV on Mn), in its magnetic order", "program": "dft", "known_error": "In our tests of HSE06 on 15 magnetic insulators, beside four in which it gave no value or didn't finish, the electronic permittivity was typically 6% from the measured one, and no crystal's mean error was much over 10%, except in two compounds of Eu, whose values were 20 and 51% too high."}, "notes": ["The indices and the reflectance, at normal incidence, hold well below the gap and above the vibrations, and the polarisability is by Clausius and Mossotti's relation. A single permittivity is a mean over directions, and the single index and the reflectance follow from the mean electronic permittivity. The principal indices are listed lowest first, and the birefringence is their spread.", "Tensors have x along a and y in the plane of a and b, and a Born tensor is that of the atom at its site's listed position, with a row for each direction of the field. An element's sites are numbered in the structure's order.", "The structure's stability wasn't tested in HSE06.", "The remaining notes are on the crystal's structure and ground state.", "In our tests on oxides of divalent Mn or Ni, the gap in r²SCAN with a U was mostly too narrow, by up to 1.8 eV.", "r²SCAN+U can choose the wrong magnetic order, or give one to a crystal that really has none."], "caution": "The crystal's structure or ground state is in some doubt; see the notes after the results.", "values": {"electronic_permittivity": 3.0, "refractive_index": 1.73, "principal_refractive_indices": [1.705, 1.746, 1.746], "birefringence": 0.041, "reflectance_below_the_gap": 0.072, "electronic_polarisability_Å3_per_formula_unit": 16.3, "electronic_permittivity_tensor": [[3.05, 0, 0], [0, 3.05, 0], [0, 0, 2.91]], "born_charges_e": [{"site": "Ba", "mean": 2.69, "tensor": [[2.78, 0.08, 0], [-0.08, 2.78, 0], [0, 0, 2.49]]}, {"site": "Mn", "mean": 2.67, "tensor": [[2.65, -0.45, 0], [0.45, 2.65, 0], [0, 0, 2.7]]}, {"site": "Se", "mean": 3.34, "tensor": [[3.39, 0.24, 0], [-0.24, 3.39, 0], [0, 0, 3.23]]}, {"site": "O1", "mean": -1.49, "tensor": [[-1.32, -0.05, 0], [0.05, -1.32, 0], [0, 0, -1.83]]}, {"site": "O2", "mean": -1.51, "tensor": [[-1.28, 0.25, 0.05], [0.26, -1.91, 0.44], [0.06, 0.41, -1.33]]}]}, "structure": {"cell": {"a": 5.106, "c": 22.674}, "sites": [["Ba", "3a", 0, 0, 0], ["Mn", "3b", 0, 0, 0.5], ["Se", "6c", 0, 0, 0.2447], ["O", "6c", 0, 0, 0.3176], ["O", "18f", 0.0025, 0.3107, 0.2239]], "relaxed_in": "r²SCAN+U (U = 1.7 eV on Mn)", "starting_structure": "a calculated one from the Alexandria database"}, "ground_state": {"method": "r²SCAN+U", "program": "dft", "energy_above_hull_meV_per_atom": 52, "magnetic_order": "ferromagnetic", "kind_of_order_is_decided_in_this_method": false}, "notes_on_the_results": {"notes": ["The remaining notes are on the crystal's structure and ground state.", "The magnetic order is undecided, since the lowest states are too close to rank with confidence.", "The gap depends on the order: in r²SCAN+U and on the same k-points, another state, with opposed spins and no net moment, has a gap that is 0.12 eV wider."]}, "run_times": {"this_property": ["HSE06 single point (12 atoms, 16 k-points, spin-polarised): 13 s on 16 vCPUs (AMD EPYC).", "HSE06 DFPT permittivity and Born charges with their ground state (12 atoms, 16 k-points, further k-points of its own for the field's response, spin-polarised): 93 s on 16 vCPUs (AMD EPYC).", "Together these used 28 vCPU-minutes."]}}